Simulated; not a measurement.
{"formula": "SrSe2", "space_group": "I4/mcm", "property": "refractive index and optical absorption", "method": {"name": "r²SCAN+rVV10 by independent particles, moved to HSE06's gap, without excitons, local fields, phonons or spin–orbit coupling", "program": "dft", "known_error": "In our tests on 54 crystals with direct gaps over 1.2 eV, it missed the refractive index measured below the gap by 3% on average, while Abbe numbers were about a quarter too high, and absorption near the edge was often only half the measured."}, "notes": ["Local fields, which are strong in a molecule or a molecular ion, would lower the index most along its bonds, and can halve the birefringence.", "The onsets share the error of HSE06's gap. In our tests on 150 semiconductors to which it gave 1 to 4 eV, HSE06 missed the measured gap by 0.3 eV on average, and was up to about 1 eV too narrow in ionic ones.", "Coordinates of k are in the reciprocal axes of the conventional cell."], "caution": "The crystal's structure or ground state is in some doubt; see the notes after the results.", "structure": {"cell": {"a": 6.425, "c": 7.945}, "sites": [["Sr", "4a", 0, 0, 0.25], ["Se", "8h", 0.1321, 0.6321, 0]], "relaxed_in": "r²SCAN+rVV10", "starting_structure": "a calculated one from the Alexandria database"}, "values": {"refractive_index_at_long_wavelengths": 2.47, "electronic_permittivity": 6.12, "refractive_index_at_589_nm": 2.68, "refractive_index_at_589_nm_by_polarisation": {"across c": 2.85, "along c": 2.29}, "birefringence_at_long_wavelengths": 0.431, "birefringence_at_589_nm": 0.566, "abbe_number": null, "onset_of_direct_absorption_at_1_per_μm_eV": 2.54, "onset_above_band_gap_eV": 1.06, "onset_of_direct_absorption_at_10_per_μm_eV": 3.0, "direct_absorption_at_589_nm_per_μm": 0, "efficiency_of_an_ideal_solar_cell_0.5_μm_thick_by_direct_absorption_percent": 5.8}, "ground_state": {"method": "r²SCAN+rVV10", "program": "dft", "energy_above_hull_meV_per_atom": 6, "magnetic_order": "none"}, "notes_on_the_results": {"notes": ["Every transition is moved up by 0.60 eV, which makes the least direct gap 2.49 eV, as in HSE06. The band gap in HSE06 is 1.49 eV, and without phonons nothing is absorbed between the two.", "The transition across r²SCAN+rVV10's least direct gap, at a point near k = (0.23, 0.23, 0), is weak: its Kane energy 2|p|²/m is 0.27 eV, as a mean over polarisations (0.41 across c and 0.00 along c). The first transition at that point whose mean Kane energy is 1 eV or more lies 1.61 eV higher.", "Some polarisation reaches 1 per μm at 2.52 eV, and at 2.82 eV all of them do, a spread of 0.30 eV. By axis, it is first reached at 2.52 eV across c and 2.82 eV along c.", "Up to 9 eV, the mean ε₂, smoothed, has peaks of 3.0 at 3.3 eV, 14 at 4.6 eV, 6.8 at 6.1 eV and 8.6 at 7.6 eV.", "The mean index rises by 0.2464 from 656 to 486 nm, for an Abbe number of 6.8, which doesn't count, since the crystal absorbs at or near those wavelengths.", "Sunlight (AM1.5G) offers 29.5 mA/cm² above the band gap of 1.49 eV, of which a film 500 nm thick on a mirror, with no reflection at its front, absorbs 5.6 by direct transitions. With only the radiative loss of a perfect absorber with that gap, a film's efficiency would be 5.8%. With so indirect a gap a real film also absorbs with a phonon's help, as silicon does, and could be far more efficient.", "The remaining notes are on the crystal's structure and ground state.", "Learned potentials relaxed some other structures of this formula and put them higher, and DFT didn't calculate them, so one may still be lower.", "At its size, the gap in r²SCAN+rVV10 is typically 20 to 40% too narrow, by our tests, and can be under half the real one."]}, "run_times": {"this_property": ["HSE06 single point with band energies (6 atoms, 5×5×5 k-mesh, bands at 6 k-points): 23 s on 16 vCPUs (AMD EPYC).", "r²SCAN+rVV10 single point with independent-particle optics, 2 runs (6 atoms, 5×5×5 k-mesh): 11 s (1 k-point for the optics, 22 empty bands) and 55 s (40 empty bands) on 4 vCPUs (AMD EPYC).", "Together these used 11 vCPU-minutes."]}}